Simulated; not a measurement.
{"formula": "KNdGeS4", "space_group": "P2_1", "property": "lattice thermal conductivity", "of": {"temperature_K": 300}, "method": {"name": "the phonons' Boltzmann equation with three-phonon, four-phonon and isotope scattering, and wave-like tunnelling between branches, on forces from r²SCAN+rVV10", "program": "Our DFT code, phono3py 4.13 and FourPhonon 1.3, with our own scripts for the force constants", "known_error": "In our test of r²SCAN near 300 K on 44 crystals that are bonded in three dimensions, it lay typically 13% above single crystals' measured values and 50% above polycrystals', and one in ten was off by a factor of 2."}, "notes": ["The crystal is taken as perfectly ordered, and any mixing of its elements on one kind of site, as in a solid solution, would usually lower the conductivity, and greatly if their masses differ widely.", "The conductivity is a mean over directions, for the perfect lattice as it is at 0 K, whether or not that survives to this temperature.", "The force constants were fitted to the forces in 142 randomly displaced supercells, with Born charges found by perturbation theory in our DFT code with r²SCAN.", "The strongest bonds set the cubic forces' share, which says little of a loosely held atom.", "The carriers' medians are weighted by the heat that each mode carries, and that of the free path needn't be the product of the other two. These medians follow whichever modes still carry the heat, so more scattering can raise them.", "The carriers' speed along a direction is only its part that way, and the figures that name no direction are of the mean.", "Branches are counted from the lowest at each wavevector.", "The phonons' mesh has 567 wavevectors, and a listed mode's share of the heat is that of all its equivalent wavevectors together. The modes nearest Γ also stand for the longer waves that the mesh misses, so their shares, and those of the lowest frequencies, depend on the mesh.", "Tunnelling between branches is in the conductivity, and is left out of the shares of the heat and of the medians.", "The 4f levels of Nd, which scatter phonons and hold heat in a real crystal, are left out.", "Wavevectors q are in the reciprocal axes of the conventional cell.", "Our tests of these vibrations against measurement had no crystal with a partly filled 4f shell in the core.", "The remaining notes are on the crystal's structure and ground state.", "Nd is calculated as trivalent, with its 4f electrons held in the core, so their moment and levels are left out. Its PAW file is pslibrary's, regenerated with an added f projector that was set by agreement with VASP.", "The gap in r²SCAN+rVV10 is usually too narrow, but the 4f levels that are left out, above all Pr's and Tb's, can really lie inside a wide gap, and make the real one narrower still."], "values": {"conductivity_W_per_m_K": 0.96, "conductivity_by_axis_W_per_m_K": {"a": 1.3, "b": 1.1, "c": 0.62}, "principal_conductivities_W_per_m_K": [0.5, 1.1, 1.3], "isotopically_pure_conductivity_W_per_m_K": 0.97, "conductivity_in_100_nm_grains_W_per_m_K": 0.78, "conductivity_by_axis_within_one_100_nm_grain_W_per_m_K": {"a": 1.0, "b": 0.91, "c": 0.49}, "frequency_below_which_heat_is_carried_in_100_nm_grains_cm-1": {"50%": 38, "90%": 158}, "percent_of_heat_by_the_lowest_three_branches_in_100_nm_grains": 76, "lattice_thermal_diffusivity_mm2_per_s": 0.65, "isochoric_heat_capacity_MJ_per_m3_K": 1.47, "heat_carriers": {"median_free_path_nm": 15, "median_speed_km_per_s": 2.0, "median_lifetime_ps": 6.7, "percent_of_heat_capacity_that_carries_half_the_heat": 0.82}, "heat_carriers_along_the_best_direction": {"median_speed_km_per_s": 1.7, "median_lifetime_ps": 7.2, "percent_of_heat_capacity_that_carries_half_the_heat": 0.39}, "heat_carriers_along_the_worst_direction": {"median_speed_km_per_s": 1.1, "median_lifetime_ps": 10, "percent_of_heat_capacity_that_carries_half_the_heat": 0.28}, "frequency_below_which_heat_is_carried_cm-1": {"50%": 32, "90%": 122}, "percent_of_heat_by_frequency_cm-1": {"0 to 25": 35, "25 to 50": 41, "50 to 75": 9, "75 to 100": 3, "100 to 125": 2, "125 to 150": 1, "150 to 175": 2, "175 to 200": 1, "200 to 225": 1, "over 225": 5}, "percent_of_heat_by_branch": {"1": 26, "2": 28, "3": 27, "4": 3, "5": 1, "6": 1, "7 to 42": 15}, "modes_that_carry_the_most_heat": [{"branch": 3, "at": "q = (1/9, 0, 0)", "equivalent_wavevectors": 2, "frequency_cm-1": 24, "speed_km_per_s": 4.3, "lifetime_ps": 34, "percent_of_heat": 5.5}, {"branch": 3, "at": "q = (0, 1/9, 0)", "equivalent_wavevectors": 2, "frequency_cm-1": 23, "speed_km_per_s": 3.9, "lifetime_ps": 17, "percent_of_heat": 2.3}, {"branch": 3, "at": "q = (1/9, 1/9, 0)", "equivalent_wavevectors": 4, "frequency_cm-1": 30, "speed_km_per_s": 3.7, "lifetime_ps": 11, "percent_of_heat": 2.2}, {"branch": 2, "at": "q = (1/9, 1/9, 0)", "equivalent_wavevectors": 4, "frequency_cm-1": 20, "speed_km_per_s": 2.5, "lifetime_ps": 22, "percent_of_heat": 2.1}, {"branch": 1, "at": "q = (1/9, 0, −1/7)", "equivalent_wavevectors": 2, "frequency_cm-1": 13, "speed_km_per_s": 2.1, "lifetime_ps": 37, "percent_of_heat": 1.5}, {"branch": 3, "at": "q = (1/9, 1/9, −1/7)", "equivalent_wavevectors": 4, "frequency_cm-1": 34, "speed_km_per_s": 3.7, "lifetime_ps": 6.8, "percent_of_heat": 1.4}, {"branch": 3, "at": "q = (0, 0, 1/7)", "equivalent_wavevectors": 2, "frequency_cm-1": 19, "speed_km_per_s": 3.1, "lifetime_ps": 17, "percent_of_heat": 1.4}, {"branch": 1, "at": "q = (1/9, 0, 0)", "equivalent_wavevectors": 2, "frequency_cm-1": 12, "speed_km_per_s": 2.2, "lifetime_ps": 33, "percent_of_heat": 1.4}], "heat_capacity_weighted_anharmonic_linewidth_percent_of_frequency": 3.2, "cubic_forces_at_classical_thermal_displacements_percent_of_harmonic": 19, "four_phonon_percent_of_heat_carrying_phonons_scattering": 11, "tunnelling_percent_of_conductivity": 13}, "structure": {"cell": {"a": 6.591, "b": 6.696, "c": 8.566, "beta": 107.71}, "sites": [["K", "2a", 0.2331, 0, 0.4353], ["Nd", "2a", 0.2706, 0.0131, 0.9467], ["Ge", "2a", 0.2804, 0.4831, 0.1843], ["S", "2a", 0.0823, 0.4804, 0.3467], ["S", "2a", 0.0818, 0.4322, 0.9273], ["S", "2a", 0.4767, 0.7433, 0.7693], ["S", "2a", 0.4833, 0.7525, 0.2157]], "relaxed_in": "r²SCAN+rVV10", "starting_structure": "a calculated one from the Materials Project"}, "ground_state": {"method": "r²SCAN+rVV10", "program": "our DFT code", "energy_above_hull_meV_per_atom": 0, "magnetic_order_without_4f_moments": "none"}, "notes_on_the_results": {"notes": ["The direction of the lowest principal value lies 5° from the normal to a and b.", "The conductivity would be 11% higher without four-phonon scattering, and unchanged in the relaxation-time approximation.", "Our own correction for the longest sound waves, which phono3py's mesh samples poorly, gives 12% of the conductivity.", "The grains' walls are taken to scatter every phonon. The conductivity in grains includes 0.13 W/(m K) of tunnelling, which was calculated again with the walls' scattering added to the modes' widths. The values by axis within one grain include tunnelling.", "Tunnelling isn't calculated again for the mean values without four-phonon scattering and with one isotope of each element, but is held at 0.13 W/(m K).", "By the fitted force constants, the lowest optical mode at Γ is 72 cm⁻¹, with 80% of its kinetic energy on K; and the lowest mode of the waves that double the cell, at q = (0, 0, 1/2), is 25 cm⁻¹, moving the atoms mostly along a, with 47% of its kinetic energy on Nd, 34% on S and 19% on Ge. Under 40 cm⁻¹ the fit can be off by tens of cm⁻¹, and can hide a weak instability. A mode can be low because its atoms are heavy, so these shares needn't show which atom is held most loosely.", "A separate calculation of its harmonic spectrum, by frozen waves, found no imaginary mode at its own wavevectors."]}, "run_times": {"this_property": ["Drawing of randomly displaced supercells: 2 s on 4 vCPUs (AMD EPYC).", "Our DFT code, r²SCAN+rVV10 single point, 146 runs: from 6 s (42 atoms, 6 k-points) to 40 s (70 atoms, 12 k-points) on 16 vCPUs (AMD EPYC), summing to 40 min.", "Our DFT code, r²SCAN DFPT permittivity and Born charges with their ground state (14 atoms, 48 k-points, 128-point k-mesh for the field's response in a reduced basis, 384-point k-mesh for the sum of the electric susceptibility): 2.5 min on 16 vCPUs (AMD EPYC).", "phono3py and FourPhonon, phonon Boltzmann transport with three-phonon scattering and randomly sampled four-phonon processes, after a fit of force constants to given forces (14 atoms, 567 three-phonon q-points): 6.8 min on 16 vCPUs (Intel Xeon).", "Together these used 13 vCPU-hours."]}}